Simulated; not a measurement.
{"fragment": "CHCCHC", "formula": "C4H2", "face": "HfSi(210)", "about": "Part of a network of reactions for the thermal atomic layer deposition of HfSi on itself. The slab was cut from the crystal at rev-vdW-DF2's lattice (a = 6.878, b = 3.778, c = 5.234 Å), and is 6.0 Å thick, with its lowest 42% of atoms held and Si outermost. In rev-vdW-DF2 it had the lowest surface energy of 39 endings of 9 low-index faces that aren't polar, each in its smallest cell, at chemical potentials midway between those of the film's equilibria with its two neighbouring solids. In rev-vdW-DF2's tests of this slab with Cl, CO and an adatom, a finer k-mesh than the energies' moved an energy of adsorption by up to 0.004 eV (0.2%), a wider cell (where the site was the same) by 0.009 eV (0.5%), and more held layers by 0.07 eV (4.1%), where the percentages are of those energies' mean size.", "method": "Plane-wave PAW DFT. rev-vdW-DF2 made the structures and vibrations, from starts that learned potentials proposed, and r²SCAN+rVV10, optB88-vdW and RPBE are single points on those structures. optB88-vdW is close kin to rev-vdW-DF2, so their agreement shows little, and RPBE has no dispersion, so it binds large fragments too weakly. A star marks what is adsorbed. Each fragment is alone in its cell on a clean face, where a film that grows is crowded and rough. Energies are electronic, with no zero-point energy unless they say so. The slab is Hf24Si24, with its lowest 20 atoms held, in a cell of 1.07 nm² by 22.5 Å, with a dipole correction. Its k-mesh is 2×2 shifted for structures and 3×3 for energies, which are extrapolated from a Gaussian smearing of 0.2 eV. Each energy had a search for lower electronic states. rev-vdW-DF2's also tested for a magnet, and the other methods have spin only where it found one. Free molecules and solids were relaxed in rev-vdW-DF2 too, in cells and meshes of their own, and each method has one cutoff for them and the slab. Atoms count as bonded within 1.22 times the sum of their covalent radii plus 0.1 Å, and hollows of different stacking aren't told apart. Wavenumbers are with the slab held still, so by the reduced mass the stretch of a bond to one of its atoms is too low, by up to about half where that atom is much the lighter.", "search": "The learned potential PET-MAD relaxed 112 starts, which were made by docking it at random sites. It then tried 64 changes to the lowest. Another learned potential relaxed 144 more starts. DFT relaxed 5 of the proposed structures.", "known_errors": ["Against 9 binding energies of H, O and small molecules on Ru, Rh and Ir, derived from measurements, the mean absolute error was 0.33 eV (29% of the mean size) in rev-vdW-DF2, 0.49 (43%) in r²SCAN+rVV10, 0.33 (29%) in optB88-vdW and 0.29 (25%) in RPBE. In rev-vdW-DF2, all of them were too strong. RPBE's error is mostly that of NH₃ and two alkanes, which it binds too weakly or not at all. In rev-vdW-DF2, 7 differences between them of over 0.2 eV (0.61 on average) were 25% off, and 100% had the right sign. So rev-vdW-DF2 missed our pass mark (0.2 eV and 25%, with differences under 50% off and 85% right in sign). Trends between faces are barely tested. No measured case had a halogen, a precursor or a large ligand, or was on Mo or a compound.", "A random 75 early fragments were searched again, about three times as hard and from another seed. In rev-vdW-DF2 that found a state over 0.1 eV lower (3% of a mean formation energy) in 6 of them, by at most 0.8 eV. The larger ones among them had had about 50 to 65 starts on PET-MAD, where later ones have 112."], "first_starts_that_became_something_else_on_PET-MAD": {"[C]1[CH]2[C][CH]12*": 1, "cyclo[C(CH)CCH]*": 1, "CHCCCH*": 1}, "formation_energy_eV": {"reaction": "4 CH4(g) → CHCCHC* + 7 H2(g)", "rev-vdW-DF2": 5.08, "r²SCAN+rVV10": 5.75, "optB88-vdW": 5.09, "RPBE": 6.43, "range": "1.35 eV, 24% of their mean size (0.67 eV without RPBE)", "signs": "agree"}, "in_rev-vdW-DF2": {"bonded": "C to 2 Hf and 1 Si; C to 1 Hf; C to 2 Hf; C to 1 Hf and 1 Si", "bonds_to_the_slab_Å": {"C1–Si(s)": [1.88], "C1–Hf(s)": [2.2, 2.34], "C2–Hf(s)": [2.44], "C4–Hf(s)": [2.35, 2.45], "C5–Si(s)": [1.95], "C5–Hf(s)": [2.25]}, "own_bonds_Å": {"C1–C2": 1.44, "C2–H3": 1.1, "C2–C4": 1.4, "C4–C5": 1.42, "C5–H6": 1.1}, "bader_charge_e": -2.79, "bader_charges_e": {"C1": -1.39, "C2": -0.08, "H3": 0.04, "C4": -0.53, "C5": -0.89, "H6": 0.05}, "work_function_eV": {"clean": 4.4, "with_it": 4.42}, "d_band_centre_of_the_bonded_atoms_when_clean_eV": 1.4, "largest_move_of_a_slab_atom_Å": 0.19, "wavenumbers_cm-1": "226 266 336 383 414 447 481 518 619 685 826 981 1017 1155 1238 1384 2943 3009", "poses_and_their_eV_above_it_on_the_structures_mesh": [["C to 2 Hf and 1 Si; C to 1 Hf; C to 2 Hf; C to 1 Hf and 1 Si", 0.0], ["C to 2 Hf and 1 Si; C to 1 Hf (×2); C to 2 Hf", 0.27], ["C to 2 Hf and 1 Si (×2); C to 1 Hf (×2)", 0.33], ["C to 2 Hf and 1 Si (×2); C to 1 Hf; C to 1 Hf and 1 Si", 0.35]], "structure_Å": "C1 0.00 0.00 0.87; C2 -0.09 1.27 1.55; H3 -0.87 1.38 2.32; C4 0.49 2.47 1.11; C5 0.29 3.84 1.42; H6 0.28 4.27 2.43; Hf(s) -0.38 1.53 -0.85; Hf(s) -0.95 -1.61 -0.29; Si(s) 1.57 -0.62 0.04; Hf(s) 1.70 4.04 -0.32; Si(s) -1.10 4.16 0.10"}, "run_times": ["a search for a fragment's poses with the learned potential PET-MAD (54 atoms): 215 s on 16 vCPUs (Intel Xeon).", "relaxations with a learned potential, and not DFT (54 atoms): 23 s on one shared H100.", "rev-vdW-DF2 relaxation of a slab, 6 runs (48 to 54 atoms): 60 to 111 s each on 16 vCPUs (AMD EPYC, Intel Xeon).", "rev-vdW-DF2 single point on a slab, with a search for lower electronic states, 3 runs (48 to 54 atoms): 25 to 332 s each on 16 vCPUs (Intel Xeon).", "r²SCAN+rVV10 single point on a slab, with a search for lower electronic states, 2 runs (48 to 54 atoms): 90 to 215 s each on 16 vCPUs (AMD EPYC, Intel Xeon).", "optB88-vdW single point on a slab, with a search for lower electronic states, 2 runs (48 to 54 atoms): 50 to 71 s each on 16 vCPUs (AMD EPYC, Intel Xeon).", "RPBE single point on a slab, with a search for lower electronic states, 2 runs (48 to 54 atoms): 24 to 40 s each on 16 vCPUs (AMD EPYC).", "rev-vdW-DF2 force constants of an adsorbate by finite differences in the DFT code (54 atoms): 2,183 s on 16 vCPUs (Intel Xeon)."]}